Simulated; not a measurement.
{"formula": "Y2Pd4AlSn", "space_group": "P-3m1", "property": "plasma frequency and Fermi velocity", "method": {"name": "r²SCAN", "program": "The DFT code and BoltzTraP2 26.3.1", "known_error": "In our tests on 28 metals, its plasma frequencies missed the measured ones by 13% in the median and were mostly too high, most of all in the magnets Fe and FeSn, at 1.7 and 2.6 times the measured."}, "notes": ["BoltzTraP2 interpolated the bands from 1103 irreducible k-points. The sums over the Fermi surface are at 300 K, without spin–orbit coupling. The plasma frequency is Drude's, unscreened. All electrons are taken to have one mean free path λ, which isn't calculated. Correlations that make electrons heavier are left out."], "structure": {"cell": {"a": 4.456, "c": 9.069}, "sites": [["Y", "2d", "1/3", "2/3", 0.2467], ["Pd", "2d", "1/3", "2/3", 0.5894], ["Pd", "2d", "1/3", "2/3", 0.9247], ["Al", "1a", 0, 0, 0], ["Sn", "1b", 0, 0, 0.5]], "relaxed_in": "r²SCAN", "starting_structure": "a calculated one from the Open Quantum Materials Database"}, "values": {"plasma_frequency_eV": 5.09, "rms_fermi_velocity_1e5_m_per_s": 5.77, "resistivity_times_mean_free_path_1e-16_ohm_m2": 11.9, "lowest_plasma_frequency_eV": 3.51, "highest_plasma_frequency_eV": 5.72, "resistivity_times_mean_free_path_along_best_axis_1e-16_ohm_m2": 9.81, "resistivity_times_mean_free_path_along_worst_axis_1e-16_ohm_m2": 20.4}, "ground_state": {"method": "r²SCAN", "program": "dft", "energy_above_hull_meV_per_atom": 43, "magnetic_order": "none"}, "notes_on_the_results": {"notes": ["The plasma frequency is 5.72 eV in the ab plane and 3.51 along c, with a root mean square of 5.09. On their own k-mesh, these sums have 0.58 states per eV and atom at the Fermi level.", "The resistivity times λ is 9.81 × 10⁻¹⁶ Ω m² in the ab plane and 20.4 along c, with a harmonic mean of 11.9."]}, "run_times": {"this_property": ["r²SCAN single point with band energies (8 atoms, 375 k-points, bands at 60 k-points): 18 s on 4 vCPUs (AMD EPYC).", "r²SCAN single point with band energies, 6 runs (8 atoms, 375 k-points): from 11 s (bands at 192 k-points) to 18 s (bands at 320 k-points) on 16 vCPUs (AMD EPYC), summing to 85 s.", "BoltzTraP2, band interpolation and Boltzmann transport, 4 runs (8 atoms, 6 bands): from 7 s (60 irreducible k-points) to 15 s (1,103 irreducible k-points) on 4 vCPUs, summing to 36 s.", "Together these used 26 vCPU-minutes."]}}